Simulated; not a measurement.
{"formula": "MgFeRhO4", "space_group": "P4_122", "property": "electric field gradients and quadrupole couplings", "method": {"name": "r²SCAN+U (U = 2.5 eV on Fe)", "program": "dft", "known_error": "In our tests on 74 crystals, none a known magnet or with a U, 83 quadrupole couplings lay typically 10% from the measured ones, but small ones can be far off, and in four salts with nearly degenerate d orbitals Fe's Mössbauer splittings were mostly 1.6 to 3 times too large."}, "notes": ["The gradients are for atoms at rest. Vzz is the tensor's principal value of largest size. A coupling is the size of eQVzz/h, for the isotope's tabulated quadrupole moment Q (Stone, IAEA, INDC(NDS)-0833, 2021). A site's number counts its element's sites in the structure's order.", "The gradients are those of the magnetic state, whose order, uneven filling of the orbitals or slight distortion can give a site a gradient or an asymmetry that the structure's symmetry forbids. Where it makes a site's atoms differ, the largest is given. An NQR line leaves out the hyperfine field of that order, which would split it.", "The remaining notes are on the crystal's structure and ground state.", "In our tests on oxides, the gap in r²SCAN with a U missed measured ones by 0.5 eV on average, and was about as often too wide as too narrow.", "r²SCAN+U can choose the wrong magnetic order, or give one to a crystal that really has none."], "caution": "Some of these results are doubtful; see the notes after them.", "values": {"sites": {"Mg": {"Vzz_1e21_V_per_m2": -0.094, "asymmetry": 0.79, "Vzz_axis": "at 68° to its shortest bond (to O)", "isotope": "25Mg", "quadrupole_coupling_size_MHz": 0.453, "highest_NQR_line_MHz": 0.124}, "Fe": {"Vzz_1e21_V_per_m2": -2.55, "asymmetry": 0.85}, "Rh": {"Vzz_1e21_V_per_m2": 1.22, "asymmetry": 0.86}, "O1": {"Vzz_1e21_V_per_m2": 7.56, "asymmetry": 0.55, "isotope": "17O", "quadrupole_coupling_size_MHz": 4.68, "highest_NQR_line_MHz": 1.33}, "O2": {"Vzz_1e21_V_per_m2": -7.3, "asymmetry": 0.11, "isotope": "17O", "quadrupole_coupling_size_MHz": 4.52, "highest_NQR_line_MHz": 1.35}}}, "structure": {"cell": {"a": 5.952, "c": 8.44}, "sites": [["Mg", "4a", 0, 0.2451, 0], ["Fe", "4c", 0.2516, 0.2516, 0.375], ["Rh", "4b", 0.5, 0.2453, 0], ["O", "8d", 0.0089, 0.2531, 0.7544], ["O", "8d", 0.2523, 0.4859, 0.9916]], "relaxed_in": "r²SCAN+U (U = 2.5 eV on Fe)", "starting_structure": "a calculated one from the Open Quantum Materials Database"}, "ground_state": {"method": "r²SCAN+U", "program": "dft", "energy_above_hull_meV_per_atom": 0, "magnetic_order": "antiferromagnetic"}, "notes_on_the_results": {"notes": ["Where the asymmetry is near 1, Vzz's sign and axis say little."]}, "run_times": {"this_property": ["r²SCAN+U single point with electric field gradients (28 atoms, 150 k-points, spin-polarised): 67 s on 16 vCPUs (AMD EPYC)."]}}